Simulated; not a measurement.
{"formula": "LaMgPd4Ga2", "space_group": "R-3m", "property": "relaxed structure and formation energy", "method": {"name": "r²SCAN", "program": "dft", "known_error": "On alloys and other crystals with few anions or none in our tests, it missed measured formation enthalpies by 0.05 eV per atom and volumes by 1.5% on average. Its competing phases and elements may have used any of our builds. Put on one zero, their energies agreed within 0.13 meV per atom in nine of ten, but about one magnetic run in fifty ended in another state."}, "notes": ["A learned potential took the relaxation's first steps, and DFT finished it. No distortion of lower symmetry was looked for, except any that an order of spins or orbitals brings, so the crystal may be unstable against one.", "The hull is built from a list of measured and predicted phases of these elements, in the same method. Most of those were relaxed by a learned potential and then loosely by DFT, which in a few left the potential's cell as it was.", "In our tests the cohesive energies of 22 transition metals missed by 0.4 eV per atom on average, and a compound carries its elements' errors in proportion.", "The states at the Fermi level are averaged over about 0.1 eV.", "A label such as Pd1 counts that element's sites, in the structure's order.", "Our list of phases has no other structure of this formula, so none was compared."], "values": {"formation_energy_eV_per_atom": -0.762, "energy_above_hull_meV_per_atom": 51, "cohesive_energy_eV_per_atom": 4.23, "band_gap_eV": 0.0, "states_at_fermi_level_per_eV_per_atom": 0.44, "unenhanced_sommerfeld_coefficient_mJ_per_K2_per_mol_of_atoms": 1.03, "density_g_per_cm3": 8.47, "volume_Å3_per_atom": 17.85, "magnetic_order": "none", "dimensions_of_bonding": 3, "is_polar": false, "nearest_neighbours_Å": {"Mg–Pd": 2.56, "Pd–Ga": 2.6, "La–Pd": 3.11}, "neighbours": {"La": "8 Pd (6 at 3.11 and 2 at 3.48 Å) and 6 Ga at 3.58 Å", "Mg": "8 Pd (2 at 2.56 and 6 at 2.66 Å) [cube]", "Pd1": "4 Ga (3 at 2.66 and 1 at 2.77 Å), 3 Mg at 2.66 Å, 6 Pd (3 at 2.98 and 3 at 3.11 Å) and 1 La at 3.48 Å", "Pd2": "1 Mg at 2.56 Å, 3 Ga at 2.60 Å, 3 Pd at 2.98 Å and 3 La at 3.11 Å", "Ga": "7 Pd (3 at 2.60, 3 at 2.66 and 1 at 2.77 Å), 3 Mg at 3.11 Å and 3 La at 3.58 Å"}, "lowest_mixture_of_other_formulas": [{"formula": "LaPd6Ga4", "space_group": "P-6m2", "share_of_atoms": 0.344, "formation_energy_eV_per_atom": -0.795, "structure_is_from": "Alexandria"}, {"formula": "MgPd", "space_group": "Pm-3m", "share_of_atoms": 0.25, "formation_energy_eV_per_atom": -0.717, "structure_is_from": "the Materials Project"}, {"formula": "LaPd2Ga", "space_group": "Pnma", "share_of_atoms": 0.25, "formation_energy_eV_per_atom": -0.898, "structure_is_from": "the Materials Project"}, {"formula": "LaPd2Ga2", "space_group": "P4/nmm", "share_of_atoms": 0.156, "formation_energy_eV_per_atom": -0.87, "structure_is_from": "the Materials Project"}], "energy_above_that_mixture_meV_per_atom": 51}, "structure": {"cell": {"a": 4.325, "c": 26.448}, "sites": [["La", "3a", 0, 0, 0], ["Mg", "3b", 0, 0, 0.5], ["Pd", "6c", 0, 0, 0.1317], ["Pd", "6c", 0, 0, 0.4032], ["Ga", "6c", 0, 0, 0.2366]], "relaxed_in": "r²SCAN", "before_relaxation": {"source": "a calculated one from the Alexandria database", "space_group": "R-3m", "cell": {"a": 4.361, "c": 26.528}, "sites": [["La", "3a", 0, 0, 0], ["Mg", "3b", 0, 0, 0.5], ["Pd", "6c", 0, 0, 0.1313], ["Pd", "6c", 0, 0, 0.4019], ["Ga", "6c", 0, 0, 0.2375]]}}, "notes_on_the_results": {"notes": ["The formation energy is relative to double hcp La, hcp Mg, fcc Pd (ferromagnetic in r²SCAN, unlike the real metal; the moments lower that metal by about 10 meV per Pd atom) and α-Ga.", "No lower state came from starting with parallel spins."]}, "run_times": {"relaxation_and_ground_state": ["The learned potential PET-MAD, first guess at the structure, which DFT may not use (8 atoms): 13 s on 4 vCPUs (AMD EPYC).", "r²SCAN single point, 5 runs (8 atoms): from 7 s (256 k-points, light settings) to 22 s (722 k-points) on 4 vCPUs (AMD EPYC), summing to 70 s.", "r²SCAN relaxation (8 atoms, 338 k-points, 6 steps): 11 s on 16 vCPUs (AMD EPYC).", "r²SCAN single point with band energies (8 atoms, 392 k-points, bands at 156 k-points): 12 s on 16 vCPUs (AMD EPYC).", "Together these used 12 vCPU-minutes."]}}